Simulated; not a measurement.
{"formula": "K2TlAl3F12", "space_group": "R-3m", "property": "refractive index and optical absorption", "method": {"name": "r²SCAN by independent particles, moved to HSE06's gap, without excitons, local fields, phonons or spin–orbit coupling", "program": "dft", "known_error": "In our tests on 54 crystals with direct gaps over 1.2 eV, it missed the refractive index measured below the gap by 3% on average, while Abbe numbers were about a quarter too high, and absorption near the edge was often only half the measured."}, "notes": ["The onsets share the error of HSE06's gap. In our tests on ten halides of Tl or Pb, HSE06 without spin–orbit coupling missed the measured gap by 0.3 eV on average, either way.", "In our tests on five halides of Tl or Pb, HSE06's gap with the coupling was 0.4 to 1.0 eV narrower than the measured one.", "Coordinates of k are in the reciprocal axes of the conventional cell.", "The remaining notes are on the crystal's structure and ground state.", "Without spin–orbit coupling, the gap in r²SCAN of a halide of Tl or Pb is typically about 10% too narrow.", "With spin–orbit coupling a gap in r²SCAN is usually too narrow, so it needn't be nearer the real one than the gap without."], "caution": "Some of these results are doubtful; see the notes after them.", "values": {"refractive_index_at_long_wavelengths": 1.46, "electronic_permittivity": 2.14, "refractive_index_at_589_nm": 1.47, "refractive_index_at_589_nm_by_polarisation": {"across c": 1.47, "along c": 1.48}, "birefringence_at_long_wavelengths": 0.004, "birefringence_at_589_nm": 0.004, "abbe_number": 59, "onset_of_direct_absorption_at_1_per_μm_eV": 6.84, "onset_above_band_gap_eV": 0.1, "onset_of_direct_absorption_at_10_per_μm_eV": 6.86, "direct_absorption_at_589_nm_per_μm": 0, "efficiency_of_an_ideal_solar_cell_0.5_μm_thick_by_direct_absorption_percent": 0.0}, "structure": {"cell": {"a": 7.029, "c": 18.121}, "sites": [["K", "6c", 0, 0, 0.3718], ["Tl", "3a", 0, 0, 0], ["Al", "9d", 0.5, 0, 0.5], ["F", "18h", 0.1255, 0.8745, 0.1521], ["F", "18h", 0.1393, 0.8607, 0.7385]], "relaxed_in": "r²SCAN", "starting_structure": "a calculated one from the Alexandria database"}, "ground_state": {"method": "r²SCAN", "program": "dft", "energy_above_hull_meV_per_atom": 34, "magnetic_order": "none"}, "notes_on_the_results": {"notes": ["Every transition is moved up by 0.71 eV, which makes the least direct gap 6.84 eV, as in HSE06. The band gap in HSE06 is 6.74 eV, and without phonons nothing is absorbed between the two.", "The transition across r²SCAN's least direct gap, at the zone-boundary point k = (0, 0, 1.5), is allowed: its Kane energy 2|p|²/m is 2.60 eV, as a mean over polarisations (0.00 across c and 7.8 along c).", "Up to 14 eV, the mean ε₂, smoothed by 0.1 eV, has 5 peaks, of which the lowest in energy and the most prominent are 2.6 at 7.0 eV, 2.5 at 7.8 eV, 1.4 at 10.0 eV and 1.0 at 12.5 eV.", "Spin–orbit coupling, which is left out, narrows the least direct gap by 0.33 eV, and may move the onsets by as much."]}, "run_times": {"this_property": ["HSE06 single point with band energies (18 atoms, 25 k-points, bands at 3 k-points): 26 s on 16 vCPUs (Intel Xeon).", "r²SCAN single point with independent-particle optics (18 atoms, 4×4×4 k-mesh, 121 bands, k·p interpolation between the k-points): 54 s on 4 vCPUs (Intel Xeon).", "r²SCAN single point with independent-particle optics (18 atoms, 4×4×4 k-mesh, 1 k-point for the optics, 38 empty bands): 24 s on 4 vCPUs (Intel Xeon).", "Together these used 12 vCPU-minutes."]}}